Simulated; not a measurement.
{"formula": "C7H6ClNO4S", "space_group": "P-1", "property": "spin–orbit splittings at the band edges", "method": {"name": "r²SCAN with spin–orbit coupling", "program": "dft", "known_error": "In our tests on 11 semiconductors with no atom heavier than tellurium, r²SCAN's split-off energies were typically 5% under the measured ones (in Carrier and Wei, arXiv:cond-mat/0403409), while its gaps are usually too narrow, and its spin splittings have had only one test against measurement (Sakano et al., arXiv:1205.3005)."}, "notes": ["The bands, and so the gap, were made self-consistent with spin–orbit coupling, with no atom moved.", "The crystal has an inversion, which with time reversal keeps every level twofold, so no band's spins are split.", "Coordinates of k are in the reciprocal axes of the conventional cell.", "The remaining notes are on the crystal's structure and ground state.", "In a crystal of molecules, the gap in r²SCAN+rVV10 was typically 35 to 45% narrower than by G₀W₀ in our tests."], "structure": {"cell": {"a": 6.814, "b": 8.124, "c": 8.625, "alpha": 89.23, "beta": 80.8, "gamma": 65}, "sites": [["C", "2i", 0.0152, 0.1106, 0.1626], ["C", "2i", 0.0443, 0.4349, 0.2174], ["C", "2i", 0.1274, 0.5955, 0.6982], ["C", "2i", 0.1432, 0.7558, 0.729], ["C", "2i", 0.1852, 0.1423, 0.0783], ["C", "2i", 0.1998, 0.3058, 0.1015], ["C", "2i", 0.3293, 0.8521, 0.4465], ["H", "2i", -0.0048, 1.0168, 0.8562], ["H", "2i", 0.1876, 0.984, 0.4579], ["H", "2i", 0.2461, 0.4934, 0.6102], ["H", "2i", 0.3058, 0.0419, -0.01], ["H", "2i", 0.3031, 0.7488, 0.3851], ["H", "2i", 0.4751, 0.8667, 0.3877], ["O", "2i", 0.047, 0.3169, 0.6142], ["O", "2i", 0.1435, 0.6703, 0.1563], ["O", "2i", 0.3852, 0.9331, 0.7228], ["O", "2i", 0.4371, 0.3922, 0.3765], ["N", "2i", 0.0483, 0.6079, 0.2558], ["S", "2i", 0.3778, 0.7847, 0.6369], ["Cl", "2i", 0.4136, 0.3325, 0.9878]], "relaxed_in": "r²SCAN+rVV10", "starting_structure": "a measured one from the Crystallography Open Database"}, "values": {"r²SCAN_gap_without_the_coupling_eV": 2.93, "r²SCAN_gap_with_the_coupling_eV": 2.93, "valence_top_at": "zone-boundary point k = (0, 0.5, 0)", "conduction_bottom_at": "zone-boundary point k = (0.5, 0.5, 0.5)", "valence_spin_splitting_meV": 0, "valence_spin_splitting_coefficient_α_eV_Å": 0, "conduction_spin_splitting_meV": 0, "conduction_spin_splitting_coefficient_α_eV_Å": 0}, "ground_state": {"method": "r²SCAN+rVV10", "program": "dft", "energy_above_hull_meV_per_atom": 441, "magnetic_order": "none"}, "notes_on_the_results": {"notes": ["Without the coupling, neither edge is a threefold level that lies clear of the other bands, so no split-off energy is given.", "The remaining notes are on the crystal's structure and ground state.", "Its volume ends 6% smaller than in the measured structure from which it began. The calculation leaves out thermal and zero-point expansion."]}, "run_times": {"this_property": ["r²SCAN single point, 2 runs (40 atoms): 9 s (24 k-points) and 16 s (120 k-points) on 16 vCPUs (AMD EPYC).", "r²SCAN single point with band energies, 3 runs (40 atoms, 24 k-points): from 10 s (bands at 15 k-points) to 21 s (bands at 117 k-points) on 16 vCPUs (AMD EPYC), summing to 45 s.", "r²SCAN+SOC single point with band energies (40 atoms, 24 k-points, with a search for the band edges over many further k-points): 22 s on 16 vCPUs (AMD EPYC).", "Together these used 25 vCPU-minutes."]}}